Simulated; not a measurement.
{"formula": "Ba2ZnN2", "space_group": "I4/mmm", "property": "large polarons", "method": {"name": "r²SCAN, by Fröhlich's model and Feynman's solution of it, from the band masses, the Born charges and the vibrations at Γ", "program": "dft", "known_error": "In our tests on six simple semiconductors and halides, the electrons' coupling lay within 20% of the value that follows from measurements in five (listed by Devreese, arXiv:cond-mat/0004497) and was half of it in CuCl (whose measured phonon we took from memory), and holes, edges of d or f bands and compounds of Pb, Bi or Po weren't tested."}, "notes": ["Masses are in electron masses, at the polar phonons' energy from each band edge, and α is the Fröhlich coupling. The model leaves out short-range forces, which can trap a carrier whatever its α.", "Here k is in the reciprocal vectors of the cell that is given."], "caution": "Some of these results are doubtful; see the notes after them.", "structure": {"cell": {"a": 4.175, "c": 12.906}, "sites": [["Ba", "4e", 0, 0, 0.3444], ["Zn", "2a", 0, 0, 0], ["N", "4e", 0, 0, 0.1409]], "relaxed_in": "r²SCAN", "starting_structure": "a measured one from the Crystallography Open Database"}, "values": {"electron_frohlich_coupling": 2.37, "electron_polaron_binding_meV": 90, "electron_polaron_mass_m_e": 1.2, "hole_frohlich_coupling": null, "hole_polaron_binding_meV": null, "hole_polaron_mass_m_e": null, "mean_longitudinal_polar_phonon_meV": 37}, "ground_state": {"method": "r²SCAN", "program": "dft", "energy_above_hull_meV_per_atom": 0, "magnetic_order": "none"}, "notes_on_the_results": {"notes": ["ε∞ is 6.36 and ε₀ is 28.6, and 1/ε∞ − 1/ε₀, as a mean over directions, is 0.126. The longitudinal polar modes that screen most lie between 18 and 87 meV. One mean stands for them only roughly.", "Electrons, at the zone-boundary point k = (0.5, 0.5, 0): the conductivity mass is 0.74, and α uses ⟨√m⟩² = 0.84. Summed over the polar modes, α is 2.37, and with a mean phonon of 37 meV the length √(ħ/2mω) is 11.1 Å. The polaron is bound by 89.9 meV, and its mass is 1.2. By direction and band, the masses run from about 0.39 to 1.8 or more, so one mass stands for them only roughly.", "Holes, at Γ: the conductivity mass is 0.88, and α uses ⟨√m⟩² = 0.92, over 2 bands. Summed over the polar modes, α is 2.29, and with a mean phonon of 37 meV the length √(ħ/2mω) is 10.5 Å. The polaron is bound by 88.6 meV, and its mass is 1.5. With the band's anisotropy, the coupling is taken to add to the polaron's mass as α = 2.70 would in a round band. The bands' mixing, which is left out, would make the polaron heavier. By direction and band, the masses run from about 0.35 to 2.4 or more, so one mass stands for them only roughly. None of these numbers for the holes counts as a value, since in r²SCAN another valley at a point near k = (0.5, 0.5, 0), or a flat stretch of the band, lies within 0.05 eV of their edge, and the model leaves that out.", "With so narrow a calculated gap, ε∞ and a light band's mass can be far off, and the polarons' values with them.", "The remaining notes are on the crystal's structure and ground state.", "At its size, the gap in r²SCAN is typically 20 to 40% too narrow, by our tests, and can be under half the real one."]}, "run_times": {"this_property": ["r²SCAN DFPT Γ-point phonons, permittivity and Born charges with their ground state (5 atoms, 400 k-points, 800-point k-mesh for the field's response in a reduced basis): 2.8 min on 16 vCPUs (AMD EPYC).", "r²SCAN single point with band energies, 5 runs (5 atoms, 243 k-points): from 3 s (bands at 8 k-points) to 5 s (bands at 49 k-points) on 4 vCPUs (AMD EPYC), summing to 18 s.", "Together these used 45 vCPU-minutes."]}}